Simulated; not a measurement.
{"formula": "BaCuAl6", "space_group": "P4/mmm", "property": "relaxed structure and formation energy", "method": {"name": "r²SCAN", "program": "dft", "known_error": "On alloys and other crystals with few anions or none in our tests, it missed measured formation enthalpies by 0.05 eV per atom and volumes by 1.5% on average. Its competing phases and elements may have used any of our builds. Put on one zero, their energies agreed within 0.13 meV per atom in nine of ten, but about one magnetic run in fifty ended in another state."}, "notes": ["A learned potential took the relaxation's first steps, and DFT finished it. No distortion of lower symmetry was looked for, except any that an order of spins or orbitals brings, so the crystal may be unstable against one.", "The hull is built from a list of measured and predicted phases of these elements, in the same method. Most of those were relaxed by a learned potential and then loosely by DFT, which in a few left the potential's cell as it was.", "In our tests the cohesive energies of 22 transition metals missed by 0.4 eV per atom on average, and a compound carries its elements' errors in proportion.", "The states at the Fermi level are averaged over about 0.1 eV.", "A label such as Al1 counts that element's sites, in the structure's order.", "The formation energy is relative to bcc Ba, fcc Cu and fcc Al.", "Our list of phases has no other structure of this formula, so none was compared."], "structure": {"cell": {"a": 4.412, "c": 8.372}, "sites": [["Ba", "1a", 0, 0, 0], ["Cu", "1b", 0, 0, 0.5], ["Al", "2h", 0.5, 0.5, 0.1587], ["Al", "4i", 0, 0.5, 0.3399]], "relaxed_in": "r²SCAN", "before_relaxation": {"source": "a calculated one from the Alexandria database", "space_group": "P4/mmm", "cell": {"a": 4.446, "c": 8.366}, "sites": [["Ba", "1a", 0, 0, 0], ["Cu", "1b", 0, 0, 0.5], ["Al", "2h", 0.5, 0.5, 0.1577], ["Al", "4i", 0, 0.5, 0.3393]]}}, "values": {"formation_energy_eV_per_atom": -0.222, "energy_above_hull_meV_per_atom": 32, "cohesive_energy_eV_per_atom": 3.66, "band_gap_eV": 0.0, "states_at_fermi_level_per_eV_per_atom": 0.29, "unenhanced_sommerfeld_coefficient_mJ_per_K2_per_mol_of_atoms": 0.68, "density_g_per_cm3": 3.7, "volume_Å3_per_atom": 20.37, "magnetic_order": "none", "dimensions_of_bonding": 3, "is_polar": false, "nearest_neighbours_Å": {"Cu–Al": 2.58, "Al–Al": 2.66, "Ba–Al": 3.39}, "neighbours": {"Ba": "16 Al (8 at 3.39 and 8 at 3.60 Å)", "Cu": "8 Al at 2.58 Å [cube]", "Al1": "5 Al (1 at 2.66 and 4 at 2.68 Å) and 4 Ba at 3.39 Å", "Al2": "2 Cu at 2.58 Å, 7 Al (3 at 2.68 and 4 at 3.12 Å) and 2 Ba at 3.60 Å"}, "lowest_mixture_of_other_formulas": [{"formula": "BaAl4", "space_group": "I4/mmm", "share_of_atoms": 0.625, "formation_energy_eV_per_atom": -0.28, "structure_is_from": "the Materials Project"}, {"formula": "CuAl2", "space_group": "Fm-3m", "share_of_atoms": 0.375, "formation_energy_eV_per_atom": -0.211, "structure_is_from": "the Materials Project"}], "energy_above_that_mixture_meV_per_atom": 32}, "notes_on_the_results": {"notes": ["The relaxed crystal is itself among the listed phases, one from Alexandria.", "No moments survive from a start with parallel spins."]}, "run_times": {"relaxation_and_ground_state": ["The learned potential PET-MAD, first guess at the structure, which DFT may not use (8 atoms): 9 s on 4 vCPUs (Intel Xeon).", "r²SCAN single point, 4 runs (8 atoms): from 7 s (75 k-points, spin-polarised) to 10 s (192 k-points, spin-polarised, light settings) on 4 vCPUs (AMD EPYC), summing to 34 s.", "r²SCAN relaxation (8 atoms, 216 k-points, 5 steps): 11 s on 4 vCPUs (AMD EPYC).", "r²SCAN single point with band energies (8 atoms, 294 k-points, bands at 144 k-points): 13 s on 4 vCPUs (AMD EPYC).", "Together these used 4.5 vCPU-minutes."]}}